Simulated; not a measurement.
{"defect": "C in place of Ga", "passivant": "H", "place": "5.9 Å into the GaN from interface 1, the Ga face, (0001), of GaN under Al₂O₃", "stack": "Al₂O₃ on GaN(0001)", "series": ["H beside C on the Ga site of GaN in a stack of Al₂O₃ on GaN(0001), by its depth at interface 1, the Ga face, (0001), of GaN under Al₂O₃"], "model": "The clean cell has 285 atoms and is 11.5 × 11.5 Å in the plane. It repeats 13 Å of GaN and 11 Å of amorphous Al₂O₃, with no vacuum. The cell is a periodic stack of 13 Å of GaN(0001), at its own r²SCAN lattice in the plane, and 11 Å of amorphous Al₂O₃, of about 3.2 g/cm³. The channel's two faces have 14 Ga–O, 12 N–Al, 3 N–H and 1 Ga–H bonds. The film has just enough oxygen to close every shell. The learned potentials NEP89 and PET-MAD melted the film and cooled it over about 110 ps, with restraints that kept the faces' chosen bonds, the layers and a small dipole, and hindered its crystallising. It was chosen from several such quenches for a clean gap and a weak field in the channel, in r²SCAN. r²SCAN made and undid 24 defects in it, to let it settle, and relaxed its atoms and its period. A real interface has many local structures, and this is only one model. The disorder of so small a cell leaves a built-in field of about 0.9 V/nm in the film, in HSE06, which shifts its levels with depth. The Al₂O₃ has partly ordered, following the crystal, with its O in five planes, so it is no true glass, though its band edges are taken as the glass's.", "method": "Plane-wave PAW DFT in our DFT code, with waves that fade out about a cutoff of 510 eV and end at 561, the one k-point (¼, ¼, ¼) and 0.01 eV of Gaussian smearing. The meta-GGA r²SCAN and the screened hybrid HSE06 each relaxed all the atoms, at a fixed lattice. The learned potential PET-MAD, which knows no charge, relaxed 52 starts of the bare defect and 80 with the passivant, and proposed their forms. Rough neutral single points, and then the relaxed states' orbitals, suggested which charges could be stable with the Fermi level between about -0.3 and 3.5 eV on HSE06's scale below. No charge past ±4 was tried, nor past ±2 in a cell that differs from the clean one only by an O atom or an added H. r²SCAN relaxed the likeliest forms, and any that were built by rule, with the charge +3, +2, +1, 0, −1, −2 or −3 when bare and +4, +3, +2, +1 or 0 with the passivant. In each charge that the bare defect or the passivated one held, it also relaxed any new form among the lowest two that another learned potential found from those forms and 32 or more distortions. For the bare and the passivated defect that search had two rounds, whose starts and forms are counted together, repeats included. The second had more and other distortions, and handed up to twice as many forms to r²SCAN. Since the first binding energies suggested that the two cells had settled differently, each was then also started from the other's stable states, with the passivant taken out or put in as ions. HSE06 relaxed the lowest of them, and further starts. Each charge's lowest state was then solved again with a free spin and a search for lower electronic states. A charge counts only if it stays at the defect, and its periodic images are removed by this study's own solution of Komsa and Pasquarello's model for layered dielectrics. The single points are only of the charges that HSE06 holds. So small a cell can't show a shallow level. A layer's band edges are calculated apart, in the same functional on a k-mesh, and lined up by the potential at its inner atoms. They are the bulk material's, and lack a thin layer's confinement, though a monolayer's are those of the lone sheet. A crystal's have r²SCAN's shift from spin–orbit coupling, which nothing else has, and a glass's lie in the tails of its bands. No energy has vibrations or temperature.", "known_errors": "Against 10 measured activation energies of H₂'s reaction with dangling bonds and of the H's loss, with zero-point terms, HSE06 was 0.35 eV off on average (16% of their size). That missed our marks, but beat predicting no change between like cases. The others' mean misses were: HISS 0.36 eV (17%), r²SCAN 0.39 eV (18%). At the Si and Ge of a channel, its barriers counted from H₂ in the gas were on average 0.33 eV too low (21%), and its energies to free an H atom 0.48 eV too high (18%). Some of the measured barriers count from H₂ dissolved in the oxide, which could move that first error by 0.1 eV (6%) either way. Those are all in Si, SiGe, SiC or SiO₂, and no other material's, passivant's or step's energy was checked. r²SCAN's anharmonic X–H stretches were on average 2.6% from 12 measured ones, some of them on free surfaces. That failed our check, as it did no better between like cases than predicting no change. Against 10 measured levels of dangling bonds at Si and SiC under SiO₂, HSE06 was 0.58 eV off on average (28% of the gap). That failed our check, as it did no better between like cases than predicting no change. On Si its +1/0 levels were on average 0.31 eV too low (28%), and its 0/−1 levels 0.13 eV too high (12%). On SiC those of a C adatom over a second-layer C, which may not be the measured centre, were 2.01 eV too high (62%). On the hollow site, which was tried afterwards, its +1/0 level was 0.43 eV too low (13%), and its 0/−1 level 0.92 eV too high (28%). Against 46 measured levels of main-group defects in bulk crystals, placed in the middle of such stacks' channels, HSE06 gave a value for 43, and was 0.13 eV off on average (7% of the gap). That missed our marks, but beat predicting no change between like cases. Against 24 measured levels of transition metals placed likewise, HSE06 was 0.18 eV off on average (13% of the gap). That passed our check. Against 9 measured levels in insulators, which are less surely assigned, HSE06 gave a value for 7, and was 0.54 eV off on average (8% of the insulator's calculated gap), mostly too low. That missed our marks, but beat predicting no change between like cases. Against 36 measured valence offsets at insulators, HSE06 was 0.73 eV off on average (36% of their size), mostly too low. That missed our marks, but beat predicting no change between like cases. HSE06's isotropic hyperfine couplings were a median of 22% from 9 measured ones. That missed our marks, but beat predicting no change between like cases. This stack's HSE06 barrier for holes from GaN into amorphous Al₂O₃, at its (0001) face, is 0.65 eV (60%) under the median of 5 laboratories' measurements, which span 1.4 eV. This stack's HSE06 barrier for holes from GaN into amorphous Al₂O₃, at its (000-1) face, is 0.56 eV (28%) under one laboratory's measurement. This stack's HSE06 barrier for electrons from GaN into amorphous Al₂O₃, at its (0001) face, is 0.40 eV (18%) under one laboratory's measurement. A 4×4 k-mesh moved r²SCAN's formation energies of seven defects by up to 0.03 eV (about 1%) in a stack on Si that is 12 Å wide, and a Si vacancy's by 0.18 eV (about 5%) in one of 11 Å. The search for forms had one round unless the method says two, and it can miss a lower one, above all in a glass. After one round, a harder search put some charge over 0.1 eV lower in r²SCAN in 18 of 70 random defects, by 0.55 eV on average (19% of those formation energies) and up to 1.3. After two, a third round did so in 8 of 50 others, by 0.47 eV on average (23% of those formation energies) and up to 1.0. A state with fewer than two unpaired electrons had our DFT code's light search for lower electronic states, and its standard one lowered none of 180 such states. In 139 defects, VASP's r²SCAN levels on the same structures differed by 0.02 eV on average (0.8% of the first layer's HSE06 gap). In 73 cases drawn at random, a wider search from another seed found a passivated form over 0.1 eV lower in r²SCAN for 21, by up to 3.44 eV (74% of its binding energy). In 69 cases, VASP's r²SCAN binding energy on the same structures differed by 0.03 eV on average (0.5%).", "notes": ["In HSE06's charge +2 and +1 the passivant isn't bonded to C286, as it is in the rest. A level between the two sorts moves the passivant, which may have a barrier.", "The lone interstitial: In HSE06's charge +1 it brings the new bonds N14–Ga59 and N74–H286. In HSE06's charge −1 it brings the new bonds Ga46–H286, Ga48–H286 and Ga58–H286.", "Bare: At a level outside the gap of GaN, one of the two charges would in time give its carrier to those bands. It stays at the defect here, since this thin cell's gap is wider or its own atoms hold it."], "conventions": "Edges, levels and orbitals count from each functional's own valence edge of GaN, where that layer comes nearest to the bare defect, though a lone interstitial inside that layer counts from the edge at its own place. A built-in field makes that edge vary with depth, which moves any energy that changes the charge. A binding energy is what it takes to remove the passivant, and a reaction energy is negative where passivation gives energy off. An energy at an edge or at mid-gap has the Fermi level there in GaN, and each defect in its lowest held charge. Atoms keep their numbers in the clean stack, added ones follow those, and z runs across the layers. Each near atom is at its periodic image nearest the defect, so a bond may cross the cell's edge. An IAO charge is an atom's charge in our DFT code's intrinsic atomic orbitals.", "band_edges_eV": {"HSE06": {"GaN": {"valence": 0.0, "conduction": 3.21}, "amorphous Al₂O₃": {"valence": -0.37, "conduction": 5.07}}, "HISS": {"GaN": {"valence": 0.0, "conduction": 4.06}, "amorphous Al₂O₃": {"valence": -0.62, "conduction": 5.88}}, "TASK": {"GaN": {"valence": 0.0, "conduction": 3.11}, "amorphous Al₂O₃": {"valence": -0.21, "conduction": 5.91}}, "r²SCAN": {"GaN": {"valence": 0.0, "conduction": 2.36}, "amorphous Al₂O₃": {"valence": -0.12, "conduction": 4.26}}, "G₀W₀ from HSE06, in the bulk crystal, on HSE06's scale, with no like correction to the defect's levels": {"known_error": "G₀W₀'s edges aren't shown to be better than the hybrids'. It has no vertex terms or vibrations, its gap of Si is 1.41 eV, or 26% over the 1.12 measured at room temperature, and a start from r²SCAN made seven crystals' gaps 6 to 15% narrower.", "GaN": {"valence": -0.8, "conduction": 3.11}}}, "binding_energy_eV": {"against a free H atom": {"with both in charge +2": {"HSE06": 4.45, "HISS": 4.5, "r²SCAN": 4.36}, "with both in charge +1": {"HSE06": 2.4, "HISS": 2.66, "r²SCAN": 2.51}, "with both in charge 0": {"HSE06": 3.52, "HISS": 3.6, "r²SCAN": 3.44}, "at the valence edge": {"HSE06": 4.45, "HISS": 4.5, "r²SCAN": 4.12}, "at mid-gap": {"HSE06": 3.03, "HISS": 3.23, "r²SCAN": 2.94}, "at the conduction edge": {"HSE06": 3.47, "HISS": 3.6, "r²SCAN": 3.25}}, "against interstitial H, as found at one place 5.1 Å into the GaN": {"at the valence edge, where HSE06 gives that the charge +1": {"HSE06": 1.39, "r²SCAN": 1.6}, "at mid-gap, where HSE06 gives that the charge +1": {"HSE06": 1.58, "r²SCAN": 1.6}, "at the conduction edge, where HSE06 gives that the charge −1": {"HSE06": 2.93, "r²SCAN": 2.86}}}, "reaction_energy_at_mid-gap_eV": {"exchanging atoms with H₂ molecules": {"HSE06": -0.77, "HISS": -0.97, "r²SCAN": -0.6}}, "effect on the gap of GaN": {"bare, it has a deep level in the gap; with the passivant, it has a deep level in the gap": ["HSE06", "HISS", "TASK"], "bare, it has the charge +1 across the gap, as a fixed charge or an ionised donor; with the passivant, it has a deep level in the gap": ["r²SCAN"]}, "lowest_held_charges_as_the_Fermi_level_rises_through_that_gap": {"bare": {"HSE06": ["+2", "+1"], "HISS": ["+2", "+1", "0"], "TASK": ["+1", "0"], "r²SCAN": ["+1"]}, "passivated": {"HSE06": ["+2", "0"], "HISS": ["+2", "0"], "TASK": ["+2", "0"], "r²SCAN": ["+2", "+1", "0"]}}, "charge_transition_levels_eV": {"bare": {"+2/+1": {"HSE06": 0.19, "HISS": 0.76, "TASK": -0.22, "r²SCAN": -0.24}, "+1/0": {"HSE06": 3.26, "HISS": 3.49, "TASK": 2.77, "r²SCAN": 2.56}, "0/−1": {"HSE06": 3.53, "HISS": 4.16, "TASK": 3.55, "r²SCAN": 2.99}}, "passivated": {"+2/+1, which are never the lowest together in HSE06": {"HSE06": 2.23, "HISS": 2.6, "TASK": 1.81, "r²SCAN": 1.61}, "+2/0": {"HSE06": 2.19, "HISS": 2.57, "TASK": 1.8, "r²SCAN": 1.62}, "+1/0, which are never the lowest together in HSE06": {"HSE06": 2.15, "HISS": 2.55, "TASK": 1.78, "r²SCAN": 1.63}}}, "agreement_of_the_functionals": {"spread_of_the_binding_energy_at_mid-gap": "0.29 eV, or 10% of HSE06's binding energy", "all_give_the_reaction_with_the_elements_one_sign": true}, "bare_at_mid-gap_in_HSE06": [{"charge": "+1", "net_spin_moment_mu_B": 0, "atoms": [{"atom": "C286", "bonds_angstrom": {"N64": 1.558, "N74": 1.558, "N65": 1.564, "N94": 1.575}, "bond_angles_degrees": [109.3, 109.4, 109.4, 109.5, 109.6, 109.7], "iao_charge": 0.45}], "new_bonds_angstrom": {"N64–C286": 1.56, "N65–C286": 1.56, "N74–C286": 1.56, "N94–C286": 1.57}, "largest_move_of_a_host_atom_angstrom": {"within 5 Å": 0.39, "beyond": 0.06}, "included_correction_for_periodic_images_eV": 0.11}], "passivated_in_HSE06": [{"charge": "+2", "net_spin_moment_mu_B": 0, "atoms": [{"atom": "C286", "bonds_angstrom": {"N94": 1.364, "N74": 1.418, "N64": 1.423}, "bond_angles_degrees": [119.8, 119.9, 120.1], "iao_charge": 0.41}, {"atom": "H287", "bonds_angstrom": {"N65": 1.006}, "iao_charge": 0.28}, {"atom": "N94", "bonds_angstrom": {"C286": 1.364, "Ga109": 2.021, "Ga119": 2.028}, "bond_angles_degrees": [106.1, 114.9, 115.0], "iao_charge": -0.6, "iao_charge_in_the_clean_stack": -0.85}, {"atom": "Ga110", "bonds_angstrom": {"N91": 1.895, "N98": 1.896, "N125": 1.916}, "bond_angles_degrees": [112.7, 115.0, 115.2], "iao_charge": 0.89, "iao_charge_in_the_clean_stack": 0.86}], "new_bonds_angstrom": {"N64–C286": 1.42, "N65–H287": 1.01, "N74–C286": 1.42, "N94–C286": 1.36}, "broken_bonds_angstrom": {"N94–Ga110": 2.58}, "largest_move_of_a_host_atom_angstrom": {"within 5 Å": 0.56, "beyond": 0.09}, "localised_orbitals": [{"eV": 2.82, "spin": "both", "filling": 0.0, "share_on_the_near_atoms": 0.69, "largest_shares": {"C286": 0.24, "Ga110": 0.1, "N94": 0.08, "N74": 0.06}}], "included_correction_for_periodic_images_eV": 0.41, "near_atoms_angstrom": {"C286": [-0.29, -0.53, 0.26], "H287": [0.18, 1.19, -0.34], "N64": [0.85, -1.05, -0.42], "N94": [-0.21, -0.23, 1.58], "N74": [-1.53, -0.46, -0.42], "N65": [0.39, 2.12, -0.66], "Ga82": [2.91, -0.59, 0.08], "Ga49": [1.13, -1.12, -2.5], "Ga59": [-1.81, -0.4, -2.51], "Ga78": [0.7, -3.04, 0.11], "Ga109": [1.22, -1.23, 2.61], "N34": [-0.1, 0.19, -3.15], "Ga90": [-3.13, 0.89, 0.1], "Ga50": [0.36, 1.99, -2.6], "Ga89": [-2.36, -2.29, 0.09], "Ga119": [-1.93, -0.48, 2.62], "Ga83": [2.15, 2.49, 0.04], "Ga110": [0.37, 2.02, 2.7], "Ga76": [-1.0, 3.24, 0.06], "N98": [2.08, 2.4, 1.98], "N91": [-0.99, 3.15, 2.01], "N125": [0.33, 1.78, 4.6]}}, {"charge": "+1", "net_spin_moment_mu_B": 1, "atoms": [{"atom": "C286", "bonds_angstrom": {"N94": 1.475, "N74": 1.481, "N64": 1.482}, "bond_angles_degrees": [118.3, 118.6, 118.6], "iao_charge": 0.22}, {"atom": "H287", "bonds_angstrom": {"N65": 1.035}, "iao_charge": 0.28}], "new_bonds_angstrom": {"N64–C286": 1.48, "N65–H287": 1.04, "N74–C286": 1.48, "N94–C286": 1.48}, "largest_move_of_a_host_atom_angstrom": {"within 5 Å": 0.39, "beyond": 0.09}, "hirshfeld_spins": {"C286": 0.45}, "hyperfine_couplings_MHz": [{"atom": "C286", "isotope": "C-13", "isotropic": 172.6, "principal_values": [103.7, 103.8, 310.2]}, {"atom": "H287", "isotope": "H-1", "isotropic": -24.5, "principal_values": [-55.2, -55.0, 36.6]}, {"atom": "N65", "isotope": "N-14", "isotropic": 15.7, "principal_values": [12.2, 12.2, 22.8]}, {"atom": "N74", "isotope": "N-14", "isotropic": 1.5, "principal_values": [-1.3, -0.9, 6.8]}], "localised_orbitals": [{"eV": 1.44, "spin": "up", "filling": 1.0, "share_on_the_near_atoms": 0.84, "largest_shares": {"C286": 0.32, "N74": 0.09, "N94": 0.09, "N64": 0.08}}, {"eV": 3.84, "spin": "down", "filling": 0.0, "share_on_the_near_atoms": 0.54, "largest_shares": {"C286": 0.19, "H287": 0.05, "N64": 0.04, "N74": 0.04}}], "included_correction_for_periodic_images_eV": 0.11}, {"charge": "0", "net_spin_moment_mu_B": 0, "atoms": [{"atom": "C286", "bonds_angstrom": {"H287": 1.083, "N74": 1.539, "N65": 1.541, "N94": 1.56}, "bond_angles_degrees": [103.6, 103.6, 103.7, 114.3, 114.4, 115.1], "iao_charge": 0.15}, {"atom": "H287", "bonds_angstrom": {"C286": 1.083}, "iao_charge": 0.21}], "new_bonds_angstrom": {"N65–C286": 1.54, "N74–C286": 1.54, "N94–C286": 1.56, "C286–H287": 1.08}, "largest_move_of_a_host_atom_angstrom": {"within 5 Å": 0.45, "beyond": 0.07}, "localised_orbitals": [{"eV": 0.95, "spin": "both", "filling": 1.0, "share_on_the_near_atoms": 0.81, "largest_shares": {"N64": 0.45, "H287": 0.1, "C286": 0.08}}], "included_correction_for_periodic_images_eV": 0.0}], "hydrogen's_vibrations_in_r²SCAN": {"charge": "+2", "stretches_with_only_that_bond's_atoms_moving_per_cm": [{"bond": "N65–H287", "length_angstrom": 1.008, "with_H": {"harmonic": 3580, "anharmonic_fundamental": 3422}, "with_D": {"harmonic": 2616, "anharmonic_fundamental": 2531}}], "harmonic_modes_of_its_H_with_all_other_atoms_held_per_cm": [823, 826, 3476], "their_zero_point_energy_eV": {"H": 0.318, "D": 0.225}}, "higher_forms_with_the_passivant": {"charge +2": {"r²SCAN": [{"eV_higher": 0.05, "net_spin_moment_mu_B": 0, "new_bonds_angstrom": {"N64–H287": 1.01, "N65–C286": 1.42, "N74–C286": 1.42, "N94–C286": 1.39}, "broken_bonds_angstrom": {"N94–Ga109": 2.4}}, {"eV_higher": 0.22, "net_spin_moment_mu_B": 0, "new_bonds_angstrom": {"N64–C286": 1.42, "N65–C286": 1.42, "N74–C286": 1.41, "N94–H287": 1.01}}, {"eV_higher": 1.77, "net_spin_moment_mu_B": 0, "new_bonds_angstrom": {"N64–C286": 1.56, "N65–C286": 1.55, "N65–H287": 1.01, "N74–C286": 1.5, "N94–C286": 1.6}, "broken_bonds_angstrom": {"N65–Ga83": 2.89}}, {"eV_higher": 2.19, "net_spin_moment_mu_B": 0, "new_bonds_angstrom": {"N64–C286": 1.55, "N65–C286": 1.56, "N74–C286": 1.56, "N94–C286": 1.61, "N105–H287": 1.03, "Ga117–H287": 1.94}}, {"eV_higher": 2.24, "net_spin_moment_mu_B": 0, "new_bonds_angstrom": {"N64–C286": 1.58, "N65–C286": 1.56, "N74–C286": 1.56, "N94–C286": 1.6, "N97–H287": 1.01, "Ga113–H287": 1.85}, "broken_bonds_angstrom": {"N97–Ga113": 2.75}}, {"eV_higher": 2.29, "net_spin_moment_mu_B": 0, "new_bonds_angstrom": {"N64–C286": 1.56, "N65–C286": 1.57, "N74–C286": 1.56, "N94–C286": 1.6, "N98–H287": 1.02, "Ga114–H287": 1.84}, "broken_bonds_angstrom": {"N98–Ga114": 2.58}}, {"eV_higher": 2.66, "net_spin_moment_mu_B": 0, "new_bonds_angstrom": {"N34–H287": 1.03, "Ga50–H287": 1.91, "N64–C286": 1.58, "N65–C286": 1.62, "N74–C286": 1.58, "N94–C286": 1.55}}]}, "charge +1": {"r²SCAN": [{"eV_higher": 0.11, "net_spin_moment_mu_B": 1, "new_bonds_angstrom": {"N64–C286": 1.49, "N65–C286": 1.49, "N74–C286": 1.49, "N94–H287": 1.04}}, {"eV_higher": 2.16, "net_spin_moment_mu_B": 1, "new_bonds_angstrom": {"N64–C286": 1.56, "N65–C286": 1.56, "N94–C286": 1.54, "C286–H287": 1.08}}, {"eV_higher": 2.86, "net_spin_moment_mu_B": 1, "new_bonds_angstrom": {"N64–C286": 1.48, "N74–C286": 1.48, "N93–H287": 1.03, "N94–C286": 1.47}}, {"eV_higher": 2.89, "net_spin_moment_mu_B": 1, "new_bonds_angstrom": {"N64–C286": 1.48, "N73–H287": 1.03, "N74–C286": 1.48, "Ga88–H287": 1.95, "N94–C286": 1.47}}, {"eV_higher": 3.04, "net_spin_moment_mu_B": 1, "new_bonds_angstrom": {"N64–C286": 1.47, "N74–C286": 1.48, "N94–C286": 1.48, "N104–H287": 1.03}}]}, "charge 0": {"r²SCAN": [{"eV_higher": 0.11, "net_spin_moment_mu_B": 0, "new_bonds_angstrom": {"N64–C286": 1.55, "N65–C286": 1.56, "N94–C286": 1.56, "C286–H287": 1.08}}, {"eV_higher": 1.06, "net_spin_moment_mu_B": 0, "new_bonds_angstrom": {"N64–C286": 1.56, "N65–C286": 1.56, "N94–C286": 1.54, "C286–H287": 1.08}}]}}, "charges_tried_and_not_held_with_the_passivant": {"HSE06": {"+4": "the charge or a change of bonds went elsewhere in the stack"}, "r²SCAN": {"+4": "a hole lay in the stack's own filled states, wholly or in part"}}, "run_times": ["r²SCAN relaxation in our DFT code, 30 runs (285 to 286 atoms): 75 to 786 s each on 16 vCPUs (AMD EPYC, AMD EPYC 9755, AMD EPYC 9R45, Intel Xeon, Intel Xeon 6975P-C).", "search of the defect's forms with the learned potential PET-MAD, 6 runs (285 to 286 atoms): 211 to 598 s each on 16 vCPUs (AMD EPYC, Intel Xeon).", "r²SCAN single point with a search for lower states in our DFT code, 4 runs (285 to 286 atoms): 141 to 457 s each on 16 vCPUs (AMD EPYC, AMD EPYC 9755, Intel Xeon).", "r²SCAN rough single points on the proposed forms in our DFT code, 15 runs (285 to 286 atoms): 109 to 325 s each on 16 vCPUs (AMD EPYC, AMD EPYC 9755, Intel Xeon, Intel Xeon 6975P-C).", "r²SCAN relaxation in our DFT code, 67 runs (285 to 286 atoms): 12 to 33 s each on one H100.", "relaxations with a learned potential, and not DFT, 20 runs (285 to 286 atoms): 7 to 19 s each on one shared H100.", "r²SCAN single point with a search for lower states in our DFT code, 8 runs (285 to 286 atoms): 13 to 19 s each on one H100.", "HSE06 relaxation in our DFT code, 4 runs (285 to 286 atoms): 310 to 690 s each on 16 vCPUs (AMD EPYC, Intel Xeon).", "HSE06 single point with a search for lower states in our DFT code, 4 runs (285 to 286 atoms): 611 to 1,440 s each on 32 vCPUs (AMD EPYC, Intel Xeon).", "HSE06 relaxation in our DFT code, 14 runs (285 to 286 atoms): 18 to 79 s each on one H100.", "HSE06 single point with a search for lower states in our DFT code, 7 runs (285 to 286 atoms): 39 to 47 s each on one H100.", "HISS single point with a search for lower states in our DFT code, 7 runs (285 to 286 atoms): 54 to 72 s each on one H100.", "HISS single point with a search for lower states in our DFT code (285 atoms): 607 s on 32 vCPUs (AMD EPYC).", "TASK single point with a search for lower states in our DFT code, 7 runs (285 to 286 atoms): 13 to 19 s each on one H100.", "TASK single point with a search for lower states in our DFT code (285 atoms): 132 s on 16 vCPUs (AMD EPYC).", "r²SCAN displacements of hydrogen in our DFT code (286 atoms): 859 s on 16 vCPUs (Intel Xeon 6975P-C).", "HSE06 relaxation in our DFT code (286 atoms): 382 s on 32 vCPUs (AMD EPYC)."]}